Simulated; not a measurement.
{"formula": "Ca3AsN", "space_group": "Pnma", "property": "Seebeck coefficient against doping and temperature", "of": {"carriers": "electrons"}, "method": {"name": "Boltzmann equation at a constant relaxation time, on HSE06's bands with spin–orbit coupling, as our own script fitted them to its levels and r²SCAN's", "program": "The DFT code and BoltzTraP2 26.3.1", "known_error": "In our only tests with gaps over 1 eV in r²SCAN, on three oxides and TiCoSb, whose gaps reach 2.2 eV, it fell short of all 14 measured coefficients, typically by a third. Our checks add no k-points between the lines that a note describes, so a value can occasionally be off by several times what they show, above all where many bands cross near an edge, as in a supercell."}, "notes": ["Each mass is that of one parabolic band with as many electrons and the same conductivity or Seebeck coefficient.", "The values without an axis are for grains of all orientations side by side.", "While one sign of carrier conducts, the coefficient depends on how the relaxation time changes with energy, and not on its length. The second set of values has scattering in proportion to the density of states, which in doped crystals missed measurements by more, nearly always falling short, and sometimes had the wrong sign.", "The highest power factor is sought among the dopings of 10¹⁷ to 10²¹ per cm³ that give the coefficient the carriers' own sign, and leave the Fermi level within 0.5 eV of the gap.", "Doping only moves the Fermi level in the static crystal's bands, which is crude at 10²¹ per cm³. Phonon drag and polarons are left out, and whether the crystal can be so doped or so heated isn't calculated.", "The remaining notes are on the crystal's structure and ground state.", "The gap in r²SCAN is typically 20 to 30% too narrow, by our tests."], "structure": {"cell": {"a": 6.699, "b": 9.502, "c": 6.701}, "sites": [["Ca", "4c", 0.0062, 0.25, 0.0396], ["Ca", "8d", 0.2186, 0.0204, 0.7186], ["As", "4c", 0.4834, 0.25, -0.0019], ["N", "4a", 0, 0, 0]], "relaxed_in": "r²SCAN", "starting_structure": "a measured one from the Crystallography Open Database"}, "values": {"net_doping_per_cm3": [1e+18, 1e+19, 1e+20, 1e+21], "seebeck_coefficient_microvolt_per_K": {"300 K": [-435, -247, -97, -24], "600 K": [-542, -346, -166, -50], "900 K": [-600, -403, -214, -75]}, "seebeck_coefficient_with_scattering_by_density_of_states_microvolt_per_K": {"300 K": [-356, null, -60, -4], "600 K": [-470, -277, -114, -13], "900 K": [-532, -336, -156, -27]}, "seebeck_coefficient_by_axis_microvolt_per_K": {"a": {"300 K": [-455, -264, -102, -24], "600 K": [-553, -356, -172, -51], "900 K": [-608, -410, -220, -78]}, "b": {"300 K": [null, null, null, -23], "600 K": [-525, -330, -157, -47], "900 K": [-588, -391, -205, -72]}, "c": {"300 K": [-456, -265, -102, -24], "600 K": [-553, -356, -172, -51], "900 K": [-607, -410, -219, -77]}}, "conductivity_over_relaxation_time_1e18_per_ohm_m_s": {"300 K": [0.066, 0.64, 5.9, 44], "600 K": [0.059, 0.59, 5.6, 43], "900 K": [0.055, 0.55, 5.3, 42]}, "conductivity_over_relaxation_time_by_axis_1e18_per_ohm_m_s": {"a": {"300 K": [0.052, 0.53, 5.5, 44], "600 K": [0.053, 0.53, 5.3, 43], "900 K": [0.052, 0.52, 5.1, 42]}, "b": {"300 K": [null, null, 6.9, 45], "600 K": [0.074, 0.72, 6.4, 44], "900 K": [0.064, 0.63, 5.9, 43]}, "c": {"300 K": [0.05, 0.51, 5.3, 42], "600 K": [0.051, 0.52, 5.1, 41], "900 K": [0.05, 0.5, 4.9, 40]}}, "undoped_seebeck_coefficient_microvolt_per_K": {"900 K": -120}, "undoped_seebeck_coefficient_with_scattering_by_density_of_states_microvolt_per_K": {"900 K": null}, "undoped_seebeck_coefficient_by_axis_microvolt_per_K": {"a": {"900 K": null}, "b": {"900 K": -237}, "c": {"900 K": null}}, "undoped_conductivity_over_relaxation_time_1e18_per_ohm_m_s": {"900 K": 0.00017}, "undoped_conductivity_over_relaxation_time_by_axis_1e18_per_ohm_m_s": {"a": {"900 K": 0.00017}, "b": {"900 K": 0.00018}, "c": {"900 K": 0.00016}}, "undoped_carriers_of_each_sign_per_cm3": {"900 K": 1700000000000000.0}, "fermi_level_above_the_conduction_band_bottom_eV": {"300 K": [-0.06, 0.01, 0.11, 0.43], "600 K": [-0.19, -0.06, 0.09, 0.42], "900 K": [-0.34, -0.16, 0.05, 0.4]}, "conductivity_mass_in_electron_masses": {"300 K": [0.43, 0.44, 0.48, 0.65], "600 K": [0.47, 0.48, 0.5, 0.66], "900 K": [0.51, 0.51, 0.53, 0.67]}, "seebeck_mass_in_electron_masses": {"300 K": [0.64, 0.66, 0.75, 0.79], "600 K": [0.73, 0.73, 0.76, 0.83], "900 K": [0.76, 0.76, 0.78, 0.87]}, "highest_power_factor_over_relaxation_time_1e10_W_per_m_K2_s": {"300 K": 5.7, "600 K": 16, "900 K": 28}, "doping_at_that_power_factor_per_cm3": {"300 K": 6e+19, "600 K": 2e+20, "900 K": 3e+20}, "seebeck_coefficient_at_that_power_factor_microvolt_per_K": {"300 K": -122, "600 K": -135, "900 K": -140}, "gap_of_these_bands_eV": 1.67}, "ground_state": {"method": "r²SCAN", "program": "dft", "energy_above_hull_meV_per_atom": 0, "magnetic_order": "none"}, "notes_on_the_results": {"notes": ["The bands are r²SCAN's, corrected by a fit to HSE06's own levels at 35 k-points. Near the edges the fit misses a point that is left out of it by about 8 meV, on average.", "The bands have a gap of 1.67 eV, against a gap of 1.24 eV in r²SCAN with spin–orbit coupling.", "Within 0.3 eV of their bottom, the conduction bands have minima at Γ (one valley) and at Γ (one valley, 0.03 eV higher).", "The sums count the calculated bands' states within 1.2 eV of the band edges, with BoltzTraP2's limit on the Fermi function's argument (fd._FD_XMAX) set to 60. For the second set, our script finds the mean squared velocity at each energy in bins of 0.005 meV, on up to eight randomly shifted k-meshes.", "BoltzTraP2 interpolated the bands from 255 k-points that symmetry leaves distinct, and misses further points near the edges by about 1 meV. The crystal's lattice planes lie up to 9.5 Å apart, so each k-point near a band edge was put on a line of 12 across the zone, at right angles to those planes. As a check, the sums were repeated with lines of half as many, and with a Fourier series that is smoother from one line to the next, each time with other random shifts. That changes the given tables of Seebeck coefficients and conductivities by 5% or less, with a coefficient's size taken as at least 86 μV/K and at most 500. Any that it changes by over 5%, or doesn't give, is null, as is an axis's coefficient wherever its conductivity is. So is any mass or power factor that rests on one, or itself changes by over 10%, or whose best doping isn't settled.", "The undoped values hang on the gap, and the coefficient above all on the assumption that electrons and holes have the same relaxation time. At 900 K they hold only for a perfect crystal, since a real one's defects can outnumber so few carriers. At 300 and 600 K so few carriers cross the gap that they aren't given."]}, "run_times": {"this_property": ["r²SCAN+SOC single point with band energies, 4 runs (20 atoms, 24 k-points): from 17 s (bands at 5 k-points) to 50 s (bands at 41 k-points) on 16 vCPUs (AMD EPYC), summing to 2.3 min.", "Gaussian-process model of a hybrid's correction to the bands, 3 runs: 1 to 2 s each on 4 vCPUs (AMD EPYC), summing to 4 s.", "HSE06+SOC single point with band energies, 3 runs (20 atoms, 8 k-points, light settings): from 1.9 min (bands at 9 k-points) to 2.0 min (bands at 12 k-points) on 32 vCPUs (AMD EPYC), summing to 5.8 min.", "r²SCAN+SOC single point with band energies, 3 runs (20 atoms, 24 k-points, bands at 57 k-points): 92 s to 2.1 min each on 16 vCPUs (Intel Xeon), summing to 5.6 min.", "BoltzTraP2, band interpolation and Boltzmann transport, 3 runs (20 atoms, 12 bands): from 9 s to 9 s (both of those: 255 irreducible k-points) on 4 vCPUs (AMD EPYC), summing to 27 s.", "BoltzTraP2, band interpolation and search for valleys (20 atoms, 12 bands, 90 irreducible k-points): 2 s on 4 vCPUs (AMD EPYC).", "Together these used 5.2 vCPU-hours."]}}